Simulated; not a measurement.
{"material": "amorphous Al₇₁B₂₉ oxynitride with 23% N", "family": "silicate glasses and oxynitrides", "design": {"base": "Al", "second": "B", "second_percent": 29, "third": null, "third_percent": 0, "fourth": null, "fourth_percent": 0, "nitrogen": 23}, "nominal_atomic_percent": {"Al": 30.27, "B": 12.37, "N": 13.19, "O": 44.17}, "method": "One cell of this glass, which learned potentials quenched from the melt and DFT then relaxed. One cell's values scatter about the glass's. Springs kept the hot anions from pairing. So fast a quench leaves more disorder than a real glass has, and the composition may really crystallise or unmix. VASP then calculated the cells in r²SCAN+rVV10 at one k-point, without spin. A cell counts as relaxed if no force is over 0.15 eV/Å. A learned potential proposes how the ions follow a strain or a field, and directions in which it slides are pinned. That can leave one cell's modulus a fifth too high. The moduli are Voigt's averages, an upper bound. Neighbours are counted within 1.32 times the cation's usual distance to its three nearest anions, and their means are over the cations. The mean bond length averages each kind of bond's median. The formation energy is from the elements' crystals and molecules, whose runs had their own cutoff and k-meshes, with no correction. The electrons' responses are plain r²SCAN's. The spectrum is of independent electrons on a finer mesh, with the empty bands raised by HSE06's shift. Tauc's line is fitted where α is 30,000 to 200,000 per cm, and no gap is given where it ends well below the cells' lowest transitions. The index is at 633 nm, from ε∞ in a finite field, with that spectrum's dispersion.", "check_against_measurements": {"summary": "Against measurements on dense films and bulk glasses of oxides and oxynitrides, this method's mean error, and its root-mean-square error in a change, were: density 1% low and 5% (45 cases); Young's modulus 18% low and 21% (29 cases); index 1% high and 3% (34 cases); dielectric constant κ 3% low and 37% (76 cases); Tauc gap 13% low and 23% (31 cases, and 1 with no value). Over amorphous materials of all sorts, they were 1% high and 2% for 50 bond lengths, and 1% high and 13% for 53 coordination numbers. No formation energy or thermal conductivity was compared.", "properties": {"density": {"bar": "met", "least_change_taken_as_resolved": "12%"}, "Young's modulus": {"bar": "missed, with an error in a change of 21% (23% among films), against a bar of 11% and 64% for predicting no change", "least_change_taken_as_resolved": "26%"}, "refractive index": {"bar": "missed, with an error in a change of 4.1% among films, against a bar of 3.5% and 19% for predicting no change", "least_change_taken_as_resolved": "7%"}, "dielectric constant κ": {"bar": "missed, with an error in a change of 37% (45% among films), against a bar of 15% and 90% for predicting no change", "least_change_taken_as_resolved": "57%"}, "Tauc gap": {"bar": "missed, with an error in a change of 23%, against a bar of 9% and 39% for predicting no change", "least_change_taken_as_resolved": "26%"}, "mean bond length": {"bar": "missed, with an error in a change of 2.7% among films, against a bar of 2% and 22% for predicting no change", "least_change_taken_as_resolved": "4%"}, "mean coordination number": {"bar": "missed, with an error in a change of 13% (15% among films), against a bar of 10% and 69% for predicting no change", "least_change_taken_as_resolved": "17%"}}}, "caution": "Some of these results are doubtful; see the notes after them.", "atoms_in_the_cell": {"Al": 31, "B": 13, "N": 14, "O": 45}, "density_g_per_cm3": 2.933, "youngs_modulus_gpa": 173.649, "mean_coordination": 4.045, "mean_bond_length_angstrom": 1.739, "formation_energy_ev_per_atom": -2.563, "bulk_modulus_gpa": 123.404, "shear_modulus_gpa": 68.61, "failures": [], "structure_from_the_learned_potential": {"cubic_cell_side_angstrom": 10.234, "positions_angstrom": {"Al": [[5.249, 10.094, 3.01], [8.041, 3.333, 3.404], [2.849, 0.821, 4.414], [4.949, 7.388, 2.66], [6.158, 6.51, 9.971], [1.113, 5.319, 6.788], [6.791, 9.139, 8.262], [3.217, 4.194, 3.383], [9.329, 3.734, 7.516], [9.169, 8.013, 9.173], [3.526, 3.605, 8.124], [1.168, 3.316, 9.42], [4.217, 9.652, 0.177], [5.006, 2.145, 5.365], [8.762, 1.21, 8.784], [2.529, 7.724, 5.106], [9.778, 7.592, 5.848], [7.643, 6.362, 7.207], [4.298, 6.352, 7.295], [6.618, 3.592, 8.735], [3.053, 1.962, 1.358], [2.025, 1.148, 6.971], [7.455, 8.636, 1.752], [0.383, 4.53, 2.292], [0.367, 2.803, 4.764], [0.098, 1.623, 1.549], [3.309, 5.785, 10.195], [6.031, 5.191, 5.028], [5.418, 8.168, 5.759], [1.766, 9.356, 2.589], [6.19, 0.994, 0.268]], "B": [[8.867, 5.002, 4.927], [1.426, 7.709, 0.423], [7.94, 2.021, 5.735], [6.438, 4.222, 1.26], [10.149, 5.392, 9.681], [7.643, 6.978, 4.061], [0.762, 10.011, 4.991], [8.806, 9.244, 4.002], [7.923, 0.858, 2.47], [1.621, 9.456, 9.001], [9.913, 9.654, 0.589], [3.311, 4.258, 5.621], [2.583, 6.615, 2.423]], "N": [[6.742, 0.236, 1.904], [6.337, 4.69, 0.031], [9.799, 9.196, 5.026], [0.43, 4.887, 8.418], [8.486, 6.439, 5.162], [0.637, 8.792, 9.901], [3.049, 4.967, 6.846], [1.746, 7.704, 1.829], [2.005, 9.337, 4.471], [9.987, 4.342, 5.804], [5.92, 6.406, 6.411], [7.992, 8.192, 3.442], [1.106, 1.178, 5.303], [4.557, 4.056, 4.874]], "O": [[2.525, 0.767, 2.587], [1.18, 6.863, 5.858], [7.781, 4.648, 7.852], [0.244, 4.479, 0.536], [6.247, 7.427, 1.257], [3.851, 6.257, 1.602], [5.186, 3.287, 7.804], [3.591, 1.319, 6.098], [1.277, 10.062, 7.845], [8.456, 2.088, 2.084], [2.173, 2.506, 8.03], [8.367, 2.106, 7.031], [8.645, 0.237, 3.404], [3.738, 3.322, 2.075], [6.392, 6.361, 3.684], [9.493, 0.731, 0.149], [2.969, 4.166, 9.687], [0.316, 10.048, 1.861], [1.936, 6.753, 9.842], [9.19, 4.761, 3.337], [8.752, 8.749, 0.641], [7.108, 7.393, 8.768], [8.835, 2.273, 4.69], [9.181, 7.338, 7.466], [2.925, 9.405, 9.381], [6.57, 3.772, 2.432], [9.35, 6.411, 9.968], [3.335, 6.937, 3.693], [5.81, 9.691, 9.622], [4.564, 6.444, 9.077], [2.255, 3.697, 4.858], [4.307, 9.044, 1.844], [9.872, 2.569, 8.773], [4.421, 1.19, 0.501], [5.301, 8.657, 4.052], [1.514, 2.118, 0.521], [0.592, 2.845, 2.902], [7.53, 4.269, 4.913], [7.154, 2.01, 9.458], [4.577, 1.171, 3.907], [6.177, 9.329, 6.712], [6.668, 1.778, 5.371], [8.415, 9.718, 8.45], [1.911, 5.325, 2.721], [3.741, 7.793, 6.365]]}}, "structure_relaxed_by_dft": {"cubic_cell_side_angstrom": 10.234, "positions_angstrom": {"Al": [[5.238, 10.089, 3.002], [8.045, 3.344, 3.402], [2.847, 0.827, 4.42], [4.948, 7.379, 2.663], [6.162, 6.518, 9.979], [1.113, 5.328, 6.787], [6.792, 9.139, 8.259], [3.231, 4.195, 3.374], [9.335, 3.738, 7.525], [9.157, 8.012, 9.18], [3.524, 3.599, 8.131], [1.168, 3.319, 9.427], [4.214, 9.642, 0.164], [5.013, 2.14, 5.364], [8.764, 1.214, 8.779], [2.526, 7.728, 5.107], [9.775, 7.597, 5.858], [7.644, 6.359, 7.209], [4.295, 6.35, 7.298], [6.619, 3.596, 8.748], [3.06, 1.965, 1.355], [2.024, 1.153, 6.972], [7.456, 8.636, 1.755], [0.38, 4.53, 2.285], [0.384, 2.818, 4.76], [0.096, 1.625, 1.545], [3.314, 5.78, 10.204], [6.03, 5.184, 5.024], [5.419, 8.163, 5.751], [1.769, 9.364, 2.59], [6.188, 0.989, 0.26]], "B": [[8.873, 5.011, 4.941], [1.414, 7.703, 0.433], [7.957, 2.022, 5.728], [6.422, 4.227, 1.273], [10.157, 5.395, 9.672], [7.644, 6.98, 4.06], [0.753, 10.022, 5.004], [8.805, 9.249, 4.014], [7.92, 0.862, 2.47], [1.625, 9.441, 8.992], [9.918, 9.656, 0.584], [3.305, 4.248, 5.619], [2.572, 6.613, 2.43]], "N": [[6.738, 0.245, 1.905], [6.333, 4.694, 0.039], [9.782, 9.212, 5.05], [0.435, 4.89, 8.414], [8.483, 6.446, 5.166], [0.64, 8.791, 9.9], [3.044, 4.964, 6.843], [1.73, 7.702, 1.844], [1.993, 9.343, 4.476], [9.993, 4.35, 5.807], [5.92, 6.4, 6.415], [7.992, 8.197, 3.448], [1.108, 1.188, 5.308], [4.552, 4.05, 4.873]], "O": [[2.542, 0.769, 2.588], [1.174, 6.874, 5.861], [7.782, 4.645, 7.854], [0.251, 4.474, 0.531], [6.25, 7.427, 1.265], [3.85, 6.256, 1.605], [5.185, 3.297, 7.816], [3.592, 1.333, 6.104], [1.286, 10.056, 7.831], [8.46, 2.097, 2.078], [2.162, 2.514, 8.027], [8.397, 2.097, 7.026], [8.654, 0.24, 3.4], [3.751, 3.337, 2.052], [6.379, 6.361, 3.686], [9.492, 0.732, 0.143], [2.96, 4.166, 9.687], [0.326, 10.052, 1.859], [1.928, 6.736, 9.864], [9.194, 4.766, 3.328], [8.748, 8.751, 0.644], [7.114, 7.396, 8.77], [8.847, 2.288, 4.682], [9.182, 7.336, 7.474], [2.935, 9.371, 9.359], [6.564, 3.77, 2.445], [9.347, 6.41, 9.968], [3.329, 6.929, 3.703], [5.814, 9.685, 9.62], [4.566, 6.446, 9.082], [2.25, 3.686, 4.843], [4.307, 9.04, 1.834], [9.866, 2.582, 8.788], [4.416, 1.185, 0.488], [5.286, 8.655, 4.049], [1.518, 2.111, 0.516], [0.6, 2.845, 2.893], [7.532, 4.274, 4.914], [7.152, 2.007, 9.45], [4.582, 1.165, 3.913], [6.182, 9.319, 6.704], [6.678, 1.787, 5.375], [8.417, 9.719, 8.448], [1.908, 5.318, 2.721], [3.744, 7.786, 6.361]]}}, "notes_on_the_results": {"known_limit": "Over the 6 cells of amorphous Al₇₁B₂₉ oxynitride with 23% N, 5 of the 76 B atoms have only two neighbours. The learned potential's fast quench often leaves such atoms, so boron's coordination here, and the properties that depend on it, needn't be a real glass's."}, "run_times": ["melt and quench on the learned potential PET-MAD-S 1.6 (with VASP's single points, to correct its pressure), 6 runs (101 to 103 atoms): 4,691 to 7,564 s each on 4 vCPUs (AMD EPYC, Intel Xeon).", "r²SCAN+rVV10 relaxation in VASP, 6 runs (101 to 103 atoms): 228 to 399 s each on 16 vCPUs (AMD EPYC, Intel Xeon).", "r²SCAN response to a field in VASP, 4 runs (101 to 103 atoms): 545 to 950 s each on 16 vCPUs (AMD EPYC, Intel Xeon).", "r²SCAN+rVV10 force constants in VASP, 4 runs (101 to 103 atoms): 315 to 645 s each on 16 vCPUs (AMD EPYC, Intel Xeon).", "r²SCAN+rVV10 elastic constants in VASP, 6 runs (101 to 103 atoms): 596 to 989 s each on 16 vCPUs (AMD EPYC, Intel Xeon).", "HSE06 levels in VASP, 4 runs (101 to 103 atoms): 91 to 121 s each on 16 vCPUs (AMD EPYC, Intel Xeon).", "r²SCAN optical spectrum in VASP, 4 runs (101 to 103 atoms): 445 to 607 s each on 16 vCPUs (AMD EPYC)."]}